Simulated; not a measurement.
{"formula": "Li3PrP2", "space_group": "P-3m1", "property": "refractive index and optical absorption", "method": {"name": "r²SCAN by independent particles, moved to HSE06's gap, without excitons, local fields, phonons or spin–orbit coupling", "program": "our DFT code", "known_error": "We have no test with 4f electrons held in the core, and in our tests on 54 other crystals with direct gaps over 1.2 eV, it missed the refractive index measured below the gap by 3% on average."}, "notes": ["The 4f electrons of Pr are held in the core, so every transition from or to them is missing, and the real crystal can absorb light below these onsets.", "The onsets share the error of HSE06's gap. In our tests on six semiconductors with 4f electrons in the core, HSE06's gap was narrower than the measured one, mostly an edge of absorption, by 0.35 eV on average and by up to 0.6.", "The remaining notes are on the crystal's structure and ground state.", "Pr is calculated as trivalent, with its 4f electrons held in the core, so their moment and levels are left out. Its PAW file is pslibrary's, regenerated with an added f projector that was set by agreement with VASP."], "caution": "The crystal's structure or ground state is in some doubt; see the notes after the results.", "structure": {"cell": {"a": 4.203, "c": 6.831}, "sites": [["Li", "1a", 0, 0, 0], ["Li", "2d", "1/3", "2/3", 0.1404], ["Pr", "1b", 0, 0, 0.5], ["P", "2d", "1/3", "2/3", 0.7614]], "relaxed_in": "r²SCAN", "starting_structure": "a calculated one, made by putting other elements into a structure from the Materials Project or the Crystallography Open Database and relaxing it with the learned potential PET-OMat"}, "values": {"refractive_index_at_long_wavelengths": 3.28, "electronic_permittivity": 10.7, "refractive_index_at_589_nm": 3.84, "refractive_index_at_589_nm_by_polarisation": {"across c": 3.77, "along c": 3.99}, "birefringence_at_long_wavelengths": 0.024, "birefringence_at_589_nm": 0.219, "abbe_number": null, "onset_of_direct_absorption_at_1_per_μm_eV": 1.36, "onset_above_band_gap_eV": 0.71, "onset_of_direct_absorption_at_10_per_μm_eV": 1.6, "direct_absorption_at_589_nm_per_μm": 26, "efficiency_of_an_ideal_solar_cell_0.5_μm_thick_by_direct_absorption_percent": 11.3}, "ground_state": {"method": "r²SCAN", "program": "our DFT code", "energy_above_hull_meV_per_atom": 0, "magnetic_order_without_4f_moments": "none"}, "repeats": [{"of": "an absorption spectrum", "report": ["Where the record gives no value, any figure that this repeat has for it isn't a value either.", "Optical spectrum by independent particles, in VASP with r²SCAN, on the structure that r²SCAN relaxed in our DFT code, without excitons, local fields, phonons or spin–orbit coupling. It takes from our DFT code what the highest bands add to ε₁. VASP's own direct gap at our DFT code's k-point is 1.07 eV, against 1.06 in our DFT code. VASP's spectrum is moved to the first run's gaps in HSE06, which weren't repeated here. VASP's usual k-meshes left some of the spectrum's values unsettled, so they are all from a denser run.", "It gives: Kane energy of the transition across the least direct gap, 1.73 eV; photon energy at which absorption reaches 1 per μm, 1.41 eV; height of the onset of absorption above the band gap, 0.76 eV; absorption coefficient at 589 nm, 22.62 per μm; spread of the onset of absorption between polarisations, 0.04 eV; refractive index at 589 nm, 3.84; electronic permittivity by independent particles, 10.58; long-wave birefringence by independent particles, 0.026; limiting solar efficiency of a film 500 nm thick, 10.9%.", "What follows moves so much on a coarser k-mesh that VASP's result doesn't count as converged, and so it is set aside: birefringence at 589 nm, 0.138 (0.063 on the coarser).", "The f projector that our DFT code uses for Pr was set by agreement with VASP, so the two codes aren't wholly independent here."]}], "notes_on_the_results": {"notes": ["Every transition is moved up by 0.30 eV, which makes the least direct gap 1.36 eV, as in HSE06. The band gap in HSE06 is 0.65 eV, and without phonons nothing is absorbed between the two.", "The transition across r²SCAN's least direct gap, at L, is allowed: its Kane energy 2|p|²/m is 1.74 eV, as a mean over polarisations (0.93 across c and 3.4 along c). Another strong transition lies only 0.14 eV higher, and isn't counted.", "The polarisations' onsets lie close together: their spread, from where one reaches 1 per μm to where all do, is 0.01 eV.", "Up to 8 eV, the mean ε₂, smoothed by 0.1 eV, has peaks of 11 at 2.8 eV and 10 at 5.4 eV.", "Light of 589 nm lies above the direct gap, so the index there is the real part of a complex one, which we haven't tested and which can change fast with the wavelength. The mean index doesn't rise from 656 nm to 486, where it is 3.85 and 3.55, so it has no Abbe number.", "Sunlight (AM1.5G) offers 61.1 mA/cm² above the band gap of 0.65 eV, of which a film 500 nm thick on a mirror, with no reflection at its front, absorbs 34.0 by direct transitions. With only the radiative loss of a perfect absorber with that gap, a film's efficiency would be 11.3%. With so indirect a gap a real film also absorbs with a phonon's help, as silicon does, and could be far more efficient.", "The remaining notes are on the crystal's structure and ground state.", "In r²SCAN, a gap as narrow as this crystal's is often half the real one, or less."]}, "run_times": {"this_property": ["Our DFT code, HSE06 single point with band energies (6 atoms, 196 k-points, bands at 2 k-points): 74 s on 16 vCPUs (Intel Xeon).", "Our DFT code, r²SCAN single point with independent-particle optics (6 atoms, 375 k-points, 42 bands, k·p interpolation between the k-points): 26 s on 4 vCPUs (Intel Xeon).", "Our DFT code, r²SCAN single point with independent-particle optics (6 atoms, 375 k-points, 1 k-point for the optics, 14 empty bands): 8 s on 4 vCPUs (Intel Xeon).", "Together these used 22 vCPU-minutes."]}}